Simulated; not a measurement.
{"formula": "Y2Ru3Si", "space_group": "R-3m", "property": "Mössbauer parameters", "of": {"nucleus": "99Ru"}, "method": {"name": "r²SCAN", "program": "dft", "known_error": "In our tests its isomer shifts missed 11 measured ones by 0.06 mm/s on average, of a range of 1.9."}, "notes": ["The parameters are for atoms at rest. Velocities are for the γ ray of 89.4 keV. The coupling is eQVzz, for the excited level's tabulated quadrupole moment Q of +231 mb (Stone, IAEA, INDC(NDS)-0833, 2021).", "The hyperfine field rests on the calculated magnetic order, leaves out its orbital and dipolar parts, which can be as large, and isn't given as a value. In our tests on two oxides, with parallel spins, it was 0.9 and 2.9 times the measured one.", "The isomer shift is against Ru metal, from the density at the nucleus by a straight line that is fitted to the measured shifts of 11 sites. Four of those are complex ions, which we calculated in salts of our own choice. We haven't compared this nucleus's calculated couplings with measured ones.", "The gradients are those of the magnetic state, whose order, uneven filling of the orbitals or slight distortion can give a site a gradient or an asymmetry that the structure's symmetry forbids.", "The remaining notes are on the crystal's structure and ground state.", "r²SCAN can give a metal moments that are too large, or that the real one lacks, and can choose the wrong order."], "caution": "The crystal's structure or ground state is in some doubt; see the notes after the results.", "structure": {"cell": {"a": 5.481, "c": 11.969}, "sites": [["Y", "6c", 0, 0, 0.3721], ["Ru", "9d", 0.5, 0, 0.5], ["Si", "3a", 0, 0, 0]], "relaxed_in": "r²SCAN", "starting_structure": "a calculated one from the Alexandria database"}, "values": {"sites": {"Ru": {"isomer_shift_mm_per_s": -0.09, "quadrupole_coupling_mm_per_s": -0.7, "Vzz_1e21_V_per_m2": -9.0, "asymmetry": 0.77, "Vzz_axis": "at 35° to its shortest bond (to Si)", "contact_hyperfine_field_T": null}}}, "ground_state": {"method": "r²SCAN", "program": "dft", "energy_above_hull_meV_per_atom": 58, "magnetic_order": "antiferromagnetic", "kind_of_order_is_decided_in_this_method": false}, "notes_on_the_results": {"notes": ["At Ru the calculation gives a contact hyperfine field of size 14.8 T.", "By Löwdin's projections, Ru's d orbitals hold 7.42 electrons, and dxy + dx²−y² − (dxz + dyz)/2 − dz² is +0.22, with z along the axis of Vzz. These counts move charge from anions to cations, so they compare only between sites with like neighbours, and to about 0.03 electron. A positive imbalance makes Vzz more positive, but uneven p orbitals, which aren't counted, often outweigh it.", "The remaining notes are on the crystal's structure and ground state.", "The magnetic order is undecided, since the lowest states are too close to rank with confidence.", "The ground state leaves out spin–orbit coupling, which is strong on Ru, and can change or remove the moments, and with them the order and any gap."]}, "run_times": {"this_property": ["r²SCAN single point with electric field gradients, 2 runs (12 atoms, spin-polarised): 33 s (500 k-points) and 55 s (1,323 k-points) on 16 vCPUs (AMD EPYC).", "r²SCAN single point (12 atoms, 512 k-points, spin-polarised): 37 s on 16 vCPUs (AMD EPYC).", "Together these used 33 vCPU-minutes."]}}